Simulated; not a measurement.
{"formula": "Na4WO2N2", "space_group": "P-1", "property": "orbital make-up of the electronic states", "method": {"name": "r²SCAN, with Löwdin's projections of the states", "program": "our DFT code", "known_error": "In our tests on 61 crystals, our DFT code and VASP agreed within 0.05 eV on a centre and 1 point on a share nine times in ten, but another choice of orbitals often changes a share by 10 to 60% of itself, and typically moves a centre by 0.1 eV, or by 0.3 for an early metal's d and 0.7 for a metal's p."}, "notes": ["Our DFT code projects the states on free atoms' orbitals, made orthogonal by Löwdin's method, and our own script averages over energy, so counts and shares are approximate.", "A shell's centre is the mean energy of the middle 80% of its filled states, over all its element's atoms, and its marks are the means around their 10% and 90% points. Its count includes its share of the bonds, so a formally empty shell has one too.", "What a shell has below the lowest energy that is counted, as in the 2s bands of N, O and F, is left out, so its count can be short.", "Energies are from the valence-band top, and states are counted down to −12 eV. A shell may have gaps between its marks, so its centre is a mean and needn't be a level. Weight in a distant band can pull a mark far out, and the centre too.", "The shares of the highest filled and the lowest empty state are means over any states that are degenerate with them. Those within 0.3 eV can differ, since a flatter band nearby can outweigh that state.", "These states are calculated without spin–orbit coupling, which would split W 5d.", "The remaining notes are on the crystal's structure and ground state.", "The gap in r²SCAN is typically 20 to 30% too narrow, by our tests."], "caution": "Some of these results are doubtful; see the notes after them.", "structure": {"cell": {"a": 5.842, "b": 5.866, "c": 8.855, "alpha": 83.34, "beta": 71.7, "gamma": 69.67}, "sites": [["Na", "2i", 0.02, 0.2581, 0.4476], ["Na", "2i", 0.1108, 0.7216, 0.1864], ["Na", "2i", 0.2582, 0.2365, 0.0181], ["Na", "2i", 0.446, 0.2412, 0.5957], ["W", "2i", 0.341, 0.7183, 0.7654], ["O", "2i", 0.1435, 0.5126, 0.8174], ["O", "2i", 0.3484, 0.8417, 0.9485], ["N", "2i", 0.2029, 0.9611, 0.6411], ["N", "2i", 0.3426, 0.4556, 0.3528]], "relaxed_in": "r²SCAN", "starting_structure": "a calculated one from the Alexandria database"}, "values": {"filled_shells": {"W 5d": {"electrons_per_atom": 3.5, "centre_eV": -3.68, "lower_mark_eV": -4.6, "upper_mark_eV": -1.5}, "O 2p": {"electrons_per_atom": 5.1, "centre_eV": -3.36, "lower_mark_eV": -4.6, "upper_mark_eV": -1.3}, "N 2p": {"electrons_per_atom": 4.3, "centre_eV": -1.43, "lower_mark_eV": -3.4, "upper_mark_eV": -0.1}}, "shares_within_0.3_eV_of_the_valence_band_top_percent": {"N 2p": 90, "O 2p": 4, "W 5d": 1, "the rest": 5}, "shares_within_0.3_eV_of_the_conduction_band_bottom_percent": {"W 5d": 3, "N 2p": 2, "O 2p": 1, "the rest": 94}, "shares_of_the_highest_filled_state_percent": {"N 2p": 92, "O 2p": 4, "W 5d": 1, "the rest": 3}, "shares_of_the_lowest_empty_state_percent": {"W 5d": 1, "N 2p": 1, "the rest": 97}}, "ground_state": {"method": "r²SCAN", "program": "our DFT code", "energy_above_hull_meV_per_atom": 0, "magnetic_order": "none"}, "notes_on_the_results": {"notes": ["The rest of the states lies in shells that aren't named, such as most elements' outer s, or in no orbital, as between the atoms. At the conduction-band bottom it is so large that the named shells are a poor description. Most metals' empty p shells aren't projected on, so their neighbours' counts and shares take in part of that weight."]}, "run_times": {"this_property": ["Our DFT code, r²SCAN single point with density of states (18 atoms, 75 k-points, 770-point k-mesh for the density of states): 85 s on 16 vCPUs (Intel Xeon)."]}}